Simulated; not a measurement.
{"formula": "Fe2CoNi8", "space_group": "C2/m", "property": "relaxed structure and formation energy", "method": {"name": "r²SCAN", "program": "dft", "known_error": "On magnetic metals in our tests, it missed measured formation enthalpies by 0.08 eV per atom and volumes by 2% on average. Its competing phases and elements may have used any of our builds. Put on one zero, their energies agreed within 0.13 meV per atom in nine of ten, but about one magnetic run in fifty ended in another state."}, "notes": ["A learned potential took the relaxation's first steps, and DFT finished it. No distortion of lower symmetry was looked for, except any that an order of spins or orbitals brings, so the crystal may be unstable against one.", "The hull is built from a list of measured and predicted phases of these elements, in the same method. Most of those were relaxed by a learned potential and then loosely by DFT, which in a few left the potential's cell as it was.", "In our tests the cohesive energies of 22 transition metals missed by 0.4 eV per atom on average, and a compound carries its elements' errors in proportion.", "The states at the Fermi level are averaged over about 0.1 eV.", "A label such as Ni1 counts that element's sites, in the structure's order.", "The formation energy is relative to ferromagnetic bcc Fe, ferromagnetic fcc Co (lower in r²SCAN than its usual form) and ferromagnetic fcc Ni.", "r²SCAN puts the magnetic metals Cr, Fe and Co too low in energy beside many of their compounds, so one that has been made can seem unstable, most of all where that element is among its competing phases. In our tests, the formation energies of CoSb, Co₂P, Zr₂Co, HfCo₂, FeGe, FeSi and Cr₃Si lay about 0.1 to 0.2 eV per atom above measured ones, but those of Pt's alloys with Cr or Fe (CrPt₃, FePt, FePt₃ and Fe₃Pt) lay about as far below.", "r²SCAN can give a metal moments that are too large, or that the real one lacks, and can choose the wrong order."], "structure": {"cell": {"a": 12.634, "b": 3.518, "c": 5.539, "beta": 105.35}, "sites": [["Fe", "4i", 0.2756, 0, 0.3559], ["Co", "2a", 0, 0, 0], ["Ni", "4i", 0.0916, 0, 0.45], ["Ni", "4i", 0.1792, 0, 0.9097], ["Ni", "4i", 0.3625, 0, 0.8171], ["Ni", "4i", 0.4559, 0, 0.2707]], "relaxed_in": "r²SCAN", "before_relaxation": {"source": "a calculated one from the Alexandria database", "space_group": "C2/m", "cell": {"a": 12.745, "b": 3.536, "c": 5.6, "beta": 105.55}, "sites": [["Fe", "4i", 0.275, 0, 0.3573], ["Co", "2a", 0, 0, 0], ["Ni", "4i", 0.092, 0, 0.4506], ["Ni", "4i", 0.1803, 0, 0.9092], ["Ni", "4i", 0.3636, 0, 0.8169], ["Ni", "4i", 0.4551, 0, 0.2719]]}}, "values": {"formation_energy_eV_per_atom": -0.048, "energy_above_hull_meV_per_atom": 51, "cohesive_energy_eV_per_atom": 4.71, "band_gap_eV": 0.0, "states_at_fermi_level_per_eV_per_atom": 0.76, "unenhanced_sommerfeld_coefficient_mJ_per_K2_per_mol_of_atoms": 1.79, "density_g_per_cm3": 8.96, "volume_Å3_per_atom": 10.79, "magnetic_order": "ferromagnetic", "kind_of_order_is_decided_in_this_method": true, "net_moment_μB_per_formula_unit": 13.55, "dimensions_of_bonding": 3, "is_polar": false, "nearest_neighbours_Å": {"Co–Ni": 2.44, "Fe–Ni": 2.45, "Ni–Ni": 2.46}, "neighbours": {"Fe": "10 Ni at 2.45 to 2.51 Å and 2 Fe at 2.57 Å [cuboctahedron]", "Co": "12 Ni at 2.44 to 2.49 Å [cuboctahedron]", "Ni1": "1 Co at 2.45 Å, 8 Ni at 2.46 to 2.52 Å and 3 Fe (2 at 2.47 and 1 at 2.51 Å) [cuboctahedron]", "Ni2": "1 Co at 2.44 Å, 3 Fe (1 at 2.45 and 2 at 2.46 Å) and 8 Ni at 2.47 to 2.52 Å [cuboctahedron]", "Ni3": "7 Ni at 2.46 to 2.50 Å, 3 Fe (2 at 2.48 and 1 at 2.50 Å) and 2 Co at 2.49 Å [cuboctahedron]", "Ni4": "1 Fe at 2.45 Å, 9 Ni at 2.47 to 2.52 Å and 2 Co at 2.47 Å [cuboctahedron]"}, "shortest_distances_of_other_pairs_Å": {"Co–Co": 3.52, "Fe–Co": 3.52}, "lowest_mixture_of_other_formulas": [{"formula": "FeNi3", "space_group": "Pm-3m", "share_of_atoms": 0.654, "formation_energy_eV_per_atom": -0.13, "structure_is_from": "the Materials Project"}, {"formula": "CoNi", "space_group": "Pmma", "share_of_atoms": 0.182, "formation_energy_eV_per_atom": -0.024, "structure_is_from": "our own calculations"}, {"formula": "FeNi8", "space_group": "I4/mmm", "share_of_atoms": 0.164, "formation_energy_eV_per_atom": -0.06, "structure_is_from": "Alexandria"}], "energy_above_that_mixture_meV_per_atom": 51}, "notes_on_the_results": {"notes": ["Another structure of this formula, one from Alexandria in space group C2/m too but with its atoms arranged differently, lies 18 meV per atom below the crystal. That structure has a formation energy of −0.066 eV per atom and 10.8 Å³ per atom, and is listed with 11 atoms in its primitive cell. On its own mesh of k-points, that structure's gap is zero in r²SCAN."]}, "run_times": {"relaxation_and_ground_state": ["The learned potential PET-OMat, first guess at the structure, which DFT may not use (11 atoms): 6 s on 4 vCPUs (AMD EPYC).", "r²SCAN single point, 2 runs (11 atoms): 26 s (432 k-points, light settings) and 43 s (80 k-points, spin-polarised) on 4 vCPUs (Intel Xeon).", "r²SCAN single point, 23 runs (spin-polarised): from 19 s (11 atoms, 432 k-points, light settings) to 6.6 min (44 atoms, 144 k-points, light settings) on 16 vCPUs (Intel Xeon), summing to 35 min.", "r²SCAN relaxation, 5 runs (spin-polarised): from 51 s (11 atoms, 360 k-points, 5 steps) to 3.5 min (22 atoms, 180 k-points, 7 steps) on 16 vCPUs (Intel Xeon), summing to 7.8 min.", "r²SCAN single point with band energies, 2 runs (11 atoms, 800 k-points, bands at 241 k-points, spin-polarised): 66 s to 1.8 min each on 16 vCPUs (Intel Xeon).", "Together these used 12 vCPU-hours."]}}